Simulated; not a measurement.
{"formula": "BaMn2O4", "space_group": "P2_1/m", "property": "relaxed structure and formation energy", "method": {"name": "r²SCAN+U (U = 1.7 eV on Mn)", "program": "dft", "known_error": "On oxides and halides with a U in our tests, it missed measured formation enthalpies by 0.03 eV per atom and volumes by 1% on average. Its competing phases and elements may have used any of our builds. Put on one zero, their energies agreed within 0.13 meV per atom in nine of ten, but about one magnetic run in fifty ended in another state."}, "notes": ["A learned potential took the relaxation's first steps, and DFT finished it. No distortion of lower symmetry was looked for, except any that an order of spins or orbitals brings, so the crystal may be unstable against one.", "The hull is built from a list of measured and predicted phases of these elements, in the same method. Most of those were relaxed by a learned potential and then loosely by DFT, which in a few left the potential's cell as it was.", "The energies of the metals with a U, and of O₂, F₂ and Cl₂, each have a shift that is fitted to measured formation enthalpies.", "A label such as Mn1 counts that element's sites, in the structure's order.", "The formation energy is relative to bcc Ba, Mn's fitted energy and O₂'s fitted energy.", "Its gap is called direct or indirect in the zone of the magnetic cell, which is twice as large as the crystal's primitive cell and folds its bands.", "In our tests on oxides, the gap in r²SCAN with a U missed measured ones by 0.5 eV on average, and was about as often too wide as too narrow.", "r²SCAN+U can choose the wrong magnetic order, or give one to a crystal that really has none."], "caution": "Some of these results are doubtful; see the notes after them.", "structure": {"cell": {"a": 5.696, "b": 4.641, "c": 7.52, "beta": 100.88}, "sites": [["Ba", "2e", 0.2264, 0.25, 0.4091], ["Mn", "2e", 0.3484, 0.25, 0.8843], ["Mn", "2e", 0.8456, 0.25, 0.8951], ["O", "2e", 0.0442, 0.25, 0.7098], ["O", "2e", 0.1433, 0.25, 0.0625], ["O", "2e", 0.5601, 0.25, 0.7085], ["O", "2e", 0.6379, 0.25, 0.0652]], "relaxed_in": "r²SCAN+U (U = 1.7 eV on Mn)", "before_relaxation": {"source": "a calculated one from the Open Quantum Materials Database", "space_group": "P2_1/m", "cell": {"a": 5.761, "b": 4.622, "c": 7.557, "beta": 100.91}, "sites": [["Ba", "2e", 0.2272, 0.25, 0.4103], ["Mn", "2e", 0.3478, 0.25, 0.8821], ["Mn", "2e", 0.8458, 0.25, 0.8937], ["O", "2e", 0.0432, 0.25, 0.7061], ["O", "2e", 0.1433, 0.25, 0.0617], ["O", "2e", 0.5597, 0.25, 0.7044], ["O", "2e", 0.6376, 0.25, 0.0646]]}}, "values": {"formation_energy_eV_per_atom": -2.38, "energy_above_hull_meV_per_atom": 11, "band_gap_eV": 1.66, "gap_is_direct": false, "least_direct_gap_eV": 1.67, "density_g_per_cm3": 5.29, "volume_Å3_per_atom": 13.94, "magnetic_order": "antiferromagnetic", "kind_of_order_is_decided_in_this_method": true, "net_moment_μB_per_formula_unit": 0.0, "dimensions_of_bonding": 3, "is_polar": false, "nearest_neighbours_Å": {"Mn–O": 1.9, "Ba–O": 2.56}, "neighbours": {"Ba": "7 O (1 at 2.56, 2 at 2.66 and 4 at 2.84 Å)", "Mn1 and Mn2": "6 O (4 at 1.90 to 1.97 and 2 at 2.34 to 2.35 Å) [MnO₆ octahedron, uneven bonds, angles 84 to 98°]", "O1 and O3": "2 Mn at 1.94 to 1.97 Å (93 to 95° apart) and 3 Ba at 2.66 to 2.84 Å", "O2": "4 Mn (1 at 1.91, 1 at 1.94 and 2 at 2.34 Å, the nearest two 97° apart) and 1 Ba at 2.56 Å", "O4": "4 Mn (1 at 1.90, 1 at 1.93 and 2 at 2.35 Å, the nearest two 95° apart)"}, "shortest_distances_of_other_pairs_Å": {"Mn–Mn": 2.82, "Ba–Mn": 3.23, "Ba–Ba": 3.9}, "lowest_mixture_of_other_formulas": [{"formula": "Ba8Mn8O21", "space_group": "Pm", "share_of_atoms": 0.551, "formation_energy_eV_per_atom": -2.557, "structure_is_from": "the Materials Project"}, {"formula": "Mn3O4", "space_group": "I4_1/amd", "share_of_atoms": 0.333, "formation_energy_eV_per_atom": -2.061}, {"formula": "Ba8Mn8O23", "space_group": "Amm2", "share_of_atoms": 0.116, "formation_energy_eV_per_atom": -2.551, "structure_is_from": "the Materials Project"}], "energy_above_that_mixture_meV_per_atom": 11}, "notes_on_the_results": {"notes": ["Through its 7 O, Ba shares faces with 2 Mn, edges with 6 Ba and 1 Mn, and corners with 8 Mn. Through its 6 O, Mn1 shares edges with 1 Ba and 6 Mn, and corners with 5 Ba and 2 Mn (Mn–O–Mn 162°). Through its 6 O, Mn2 shares faces with 2 Ba, edges with 6 Mn, and corners with 3 Ba and 2 Mn (Mn–O–Mn 165°).", "Only estimates put some other structures of this formula higher, so one may still be lower. They rest partly on a stored DFT result in the DFT code's r²SCAN+U+rVV10, shifted by a fit to the scale of the DFT code's r²SCAN+U, and partly on structures that a learned potential relaxed, and DFT didn't. The nearest are in space groups Pbcm, Pmmn and I4_1/amd, and are estimated to lie about 50, 55 and 145 meV per atom higher.", "The relaxed crystal is itself among the listed phases, one from OQMD.", "Occupations of the d shells' natural orbitals, out of 1 for each spin, with U = 1.7 eV on Mn: Mn1, majority 1.00 × 2, 0.99, 0.98, 0.47 and minority 0.26, 0.14, 0.09, 0.07 × 2; Mn2, majority 1.00, 0.99 × 2, 0.98, 0.47 and minority 0.27, 0.14, 0.10, 0.08 × 2.", "The electrons with a U may settle in several states, and this is the lowest that a search found in this cell."]}, "run_times": {"relaxation_and_ground_state": ["The learned potential PET-OMat, first guess at the structure, which DFT may not use (14 atoms): 9 s on 4 vCPUs (AMD EPYC).", "r²SCAN+U single point, 13 runs (spin-polarised): from 11 s (14 atoms, 48 k-points) to 21 s (14 atoms, 48 k-points, light settings) on 4 vCPUs, summing to 3.8 min.", "r²SCAN+U single point, 21 runs (spin-polarised): from 7 s (28 atoms, 24 k-points, light settings) to 17 s (14 atoms, 200 k-points) on 16 vCPUs, summing to 3.4 min.", "r²SCAN+U single point (28 atoms, 112 k-points, spin-polarised): 4 s on one H100 GPU.", "r²SCAN+U search for the lowest filling of the orbitals, 2 runs (spin-polarised, light settings): 15 s (28 atoms, 8 k-points) and 38 s (14 atoms, 18 k-points) on 4 vCPUs (AMD EPYC).", "r²SCAN+U relaxation, 2 runs (spin-polarised): 39 s (28 atoms, 24 k-points, 5 steps) and 42 s (14 atoms, 48 k-points, 6 steps) on 16 vCPUs (Intel Xeon).", "r²SCAN+U single point with band energies, 2 runs (28 atoms, 112 k-points, spin-polarised): 43 s (bands at 31 k-points) and 66 s (bands at 108 k-points) on 16 vCPUs.", "Together these used 2.1 vCPU-hours and 4 s of an H100."]}}